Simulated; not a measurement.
{"formula": "BiOBr", "space_group": "P4/nmm", "property": "the optical frequencies, with the atoms that move in each", "method": {"name": "lattice dynamics at Γ, starting from the crystal as relaxed in MS2", "program": "VASP 6.6.1", "run_in": "MS2", "as_run": ["VASP calculated the vibrations at Γ from displacements in MS2, for the relaxed crystal."], "in_general": "The harmonic frequencies at the zone centre of the primitive cell are calculated in the ground state's own method and magnetic order, for a metal or an insulator. They leave out the longitudinal shift, anharmonicity and the rest of the zone, so they can't show that a crystal is stable. Against 15 or more crystals' measurements, r²SCAN's and HSE06's highest frequency was typically 2 or 3% off, more if soft. Our DFT code gives the force constants, or VASP the forces on displaced atoms, from which our own scripts take them. The scripts impose the crystal's symmetry and the acoustic sum rule, and find the modes."}, "notes": ["VASP calculated the vibrations at Γ from displacements in MS2, for the relaxed crystal."], "values": {"lowest_optical_vibration_at_Γ_in_cm⁻¹": 61, "highest_vibration_at_Γ_without_the_longitudinal_shift_in_cm⁻¹": 475}, "structure": {"origin_choice": 2, "cell": {"a": 3.909, "c": 8.628}, "sites": [["Bi", "2c", 0.25, 0.25, 0.1449], ["O", "2a", 0.75, 0.25, 0], ["Br", "2c", 0.25, 0.25, 0.6734]], "relaxed_in": "MS2", "starting_structure": "a measured one from the Crystallography Open Database"}, "notes_on_the_results": {"notes": ["Optical vibrations at Γ in cm⁻¹, each with the element that has the largest share of its kinetic energy: 61 (×2, 71% Br), 66 (×2, 96% Bi), 77 (×2, 96% Br), 104 (86% Br), 108 (73% Br), 163 (86% Bi), 273 (×2, 94% O), 381 (100% O), 428 (×2, 100% O), 475 (94% O). In a polar crystal these are the transverse frequencies.", "Each element's frequency in cm⁻¹, if one of its atoms moved in every primitive cell, all in step, with the other atoms held, as a root mean square over sites and directions: Bi 95, O 380 and Br 86. That leaves out the forces between an atom and its own copies, the nearest 3.9 Å away, so an atom that moved alone could be far faster. The root mean square of all the frequencies at Γ, with the three acoustic ones as zero, is 231 cm⁻¹."]}, "run_times": {"this_calculation": ["VASP, MS2 forces in one displaced cell for Γ phonons, 12 runs (6 atoms, 100 k-points): 35 s to 2.4 min each on 16 vCPUs, summing to 13 min."]}}